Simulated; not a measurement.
{"material": "A free film of polar orthorhombic (Pca2₁) ZrO2 with (010) faces, 6 layers of cations thick, at its crystal's own lattice, with 2 × (HCl taken up) on each face of the cell", "series": ["A free film of polar orthorhombic (Pca2₁) ZrO2 with (010) faces, 6 layers of cations thick, at its crystal's own lattice, with both faces ended alike. What changes is the ending.", "A free film of a compound in the phase polar orthorhombic (Pca2₁) with (010) faces, 6 layers of cations thick, at its crystal's own lattice, with 2 × (HCl taken up) on each face of the cell. What changes is the compound.", "A free film of ZrO2 with faces that come from the fluorite cube's {100}, 6 layers of cations thick, at its crystal's own lattice, with 2 × (HCl taken up) on each face of the cell. What changes is the phase and its face.", "A free film of polar orthorhombic (Pca2₁) ZrO2 with (010) faces, 6 layers of cations thick, at its crystal's own lattice, with n × (HCl taken up) on each face of the cell. What changes is the number n."], "method": "Plane-wave PAW DFT in VASP 6.6.1, with static nuclei and a 600 eV cutoff, on a neutral periodic film of Zr12O24Cl4H4 with 14 Å of vacuum and a dipole correction. It was cut from the crystal's r²SCAN+rVV10 structure (indexed on a cell of 5.273, 5.062 and 5.085 Å at 90.0°, 90.0° and 90.0°), with a face of 5.085 × 5.273 Å at 90.0°. Energies are on a 2×2 k-mesh that is shifted off Γ. Levels are on a 2×2 one with Γ, which can miss a band's edge, and so are HSE06's energies, as differences from r²SCAN+rVV10's. One-shot HSE06 is HSE06's energy and levels on r²SCAN+rVV10's orbitals, without self-consistency. There is no vibrational energy, substrate or electrode. The learned potential PET-MAD, with an electrostatic term of ours, relaxed 552 arrangements of a face on 1 cut of the crystal, with the inside held, and then 30 whole films. With its steps, r²SCAN+rVV10 relaxed 2 structures, and this is the lowest that keeps the phase. The others ended +0.14 eV from it. No larger cell was searched, and no other phase unless the film fell into it. Every atom was free, with no symmetry. The other functionals' values are single points on that structure and on its crystal's. By our own marks, a film keeps its phase if at most a twentieth of its middle layers' bonds break, as few are new, and as vectors they lie within 0.35 Å of the crystal's on average. A bond that moves by over 1.2 Å counts as broken.", "known_errors": ["We have no measured energy for this sort of ending.", "The crystals' ionisation energies in HSE06, one-shot or self-consistent, against 9 from photoemission on oxides and GaN: 7% off on average (our mark is 10%), and 3 are too large in size; the changes between them are 71% off (mark 50%), and 24 of 27 go the right way. This missed our marks.", "A search with twice the effort, from another seed, found a lower form, by over 0.02 J/m², in 3 of 34 films with an ending or moved ions that keep their phase. The largest gain was 0.09 J/m², or 8% of their mean surface energy.", "The records give the forms so found, but a film with no such start may have missed as much.", "With hydrogen on the faces, the levels depend on which of several nearly tied arrangements is lowest. In 33 of our first 94 watered films with several forms, those within 0.1 eV of each other differed by over 0.5 eV in the vacuum's step, and by up to 1.9 eV, or 30% of an ionisation energy.", "In PBEsol, Quantum ESPRESSO's energies for each area differ from VASP's by 1.1% on average, in 82 of our bare films.", "On average over the 319 of our bare ZrO2 films that had both, one-shot HSE06 differs from self-consistent HSE06 by 0.2% in the energy for each area, +0.05 eV (+0.6%) in the ionisation energy and +0.12 eV (+2.4%) in the gap."], "doubts": ["Some of these results are doubtful; see the notes after them."], "thickness_at_the_crystal's_density_nm": 1.52, "r²SCAN+rVV10_phase": "Of the 40 bonds that its middle has as cut, it has broken 0, and it has made 0 new. As vectors they lie 0.04 Å from the crystal's. The coordination there is 6.8. So it keeps its phase.", "energies": {"about": "The film's energy over that of its crystal and the gases, for the area of its two faces, so it's their mean. The cell takes up 4 HCl, as free molecules at 0 K.", "surface_energy_J_per_m2": {"r²SCAN+rVV10": -0.318, "r²SCAN": -0.285, "PBEsol": -0.311, "LDA": -0.575, "one-shot HSE06": -0.189, "HSE06": -0.193}, "the_compound's_usual_phase": "monoclinic (P2₁/c)", "the_film's_energy_over_that_phase's_crystal_and_the_gases_meV_per_cation": {"r²SCAN+rVV10": -53.9, "r²SCAN": -29.6, "PBEsol": -34.6, "LDA": -120.3, "one-shot HSE06": 9.8, "HSE06": 8.8}, "its_own_crystal's_part_of_that_meV_per_cation": {"r²SCAN+rVV10": 34.8, "r²SCAN": 50.0, "PBEsol": 52.3, "LDA": 40.1, "one-shot HSE06": 62.4, "HSE06": 62.7}, "coverage": "7.46 × (HCl taken up) per nm²", "energy_of_the_change_from_the_bare_film_eV": {"for": "each (HCl taken up)", "r²SCAN+rVV10": -2.017, "r²SCAN": -1.797, "PBEsol": -1.691, "LDA": -2.096, "one-shot HSE06": -1.621, "HSE06": -1.622, "methods_agree_on_the_sign": "yes"}}, "r²SCAN+rVV10_stress": {"about": "The film's stress beyond its crystal's, as the mean of its two faces. It's positive where a face would shrink, and x is along the cell's first axis.", "surface_stress_N_per_m": {"xx": -1.51, "yy": -1.88, "xy": 0.01}}, "r²SCAN+rVV10_polarisation": {"cations'_mean_shift_against_the_anions_along_x_y_and_the_normal_A": {"in_the_crystal": [-0.289, 0.0, 0.0], "in_the_film's_middle": [-0.306, 0.0, 0.0]}, "about_that_shift": "The film's is the crystal's, plus the mean change in each middle cation's offset from the centre of the 8 anions that are its nearest in the unstrained crystal.", "that_shift_in_the_middle_along_the_crystal's_as_percent_of_it": 106}, "levels_eV": {"the_top's_vacuum_over_the_bottom's": {"r²SCAN+rVV10": 0.0, "r²SCAN": 0.0, "PBEsol": 0.0, "LDA": 0.0, "HSE06": 0.0}, "about_the_edges": "Against the vacuum beside each face. The film's own edges are its last filled and first empty levels, wherever in the film they lie. The crystal's edges are those of the bulk, placed by the mean potential at the middle layers' cations, so they leave out surface states and confinement.", "the_film's_own_edges": {"r²SCAN+rVV10": {"top": {"ionisation_energy": 8.09, "electron_affinity": 4.33}, "bottom": {"ionisation_energy": 8.09, "electron_affinity": 4.33}, "gap": 3.76}, "one-shot HSE06": {"top": {"ionisation_energy": 8.72, "electron_affinity": 3.86}, "bottom": {"ionisation_energy": 8.71, "electron_affinity": 3.86}, "gap": 4.86}, "HSE06": {"top": {"ionisation_energy": 8.68, "electron_affinity": 3.99}, "bottom": {"ionisation_energy": 8.67, "electron_affinity": 3.99}, "gap": 4.68}}, "the_crystal's_edges": {"r²SCAN+rVV10": {"top": {"ionisation_energy": 8.73, "electron_affinity": 4.35}, "bottom": {"ionisation_energy": 8.73, "electron_affinity": 4.35}, "gap": 4.38}, "one-shot HSE06": {"top": {"ionisation_energy": 9.49, "electron_affinity": 3.87}, "bottom": {"ionisation_energy": 9.48, "electron_affinity": 3.87}, "gap": 5.61}, "HSE06": {"top": {"ionisation_energy": 9.53, "electron_affinity": 4.02}, "bottom": {"ionisation_energy": 9.53, "electron_affinity": 4.02}, "gap": 5.51}}, "change_in_the_crystal's_ionisation_energy_from_the_bare_film_as_the_faces'_mean": {"r²SCAN+rVV10": 1.08, "one-shot HSE06": 1.08, "HSE06": 1.12, "methods_agree_on_the_sign": "yes"}}, "r²SCAN+rVV10_structure": {"about": "Coordinations are Hoppe's effective ones, with their weighted bond lengths. An anion's charge is Bader's, with its hydrogens'. A face's anions are those down to 1.2 Å under its outer layer of cations.", "space_group_within_0.05_A": "Pca2_1", "its_cut_leaves_two_like_faces": true, "the_crystal": {"coordination": 6.8, "bond_A": 2.148, "bader_charge_e": 2.68, "anions": ["4 O on 3 cations at 2.12 Å, -1.33 e", "4 O on 4 cations at 2.19 Å, -1.35 e"]}, "layers_of_cations_from_the_top": {"coordination": [6.7, 6.8, 6.8, 6.8, 6.8, 6.7], "bond_A": [2.227, 2.148, 2.15, 2.15, 2.148, 2.227], "bader_charge_e": [2.63, 2.68, 2.68, 2.68, 2.68, 2.63]}, "spacings_between_them_A": [2.312, 2.706, 2.347, 2.706, 2.312], "their_changes_from_the_crystal's_percent": [-2.0, 0.1, -0.5, 0.1, -2.0], "each_face's_anions_and_any_foreign_ones_inside": {"top": ["2 Cl on 1 cation at 2.41 Å, -0.63 e", "2 O on 4 cations at 2.19 Å, -1.34 e", "2 OH on 2 cations at 2.18 Å, -0.68 e"], "bottom": ["2 Cl on 1 cation at 2.41 Å, -0.63 e", "2 O on 4 cations at 2.19 Å, -1.34 e", "2 OH on 2 cations at 2.18 Å, -0.68 e"]}, "cell_A": [[5.085, 0.0, 0.0], [0.0, 5.273, 0.0], [0.0, 0.0, 31.0]], "fractional_positions": {"Cl": "0.3156 0.4393 0.7745; 0.8156 0.0611 0.7745; 0.8158 0.5613 0.2255; 0.3158 0.9394 0.2255", "H": "0.7953 0.5578 0.7536; 0.2953 0.9425 0.7536; 0.2955 0.4427 0.2464; 0.7955 0.0580 0.2464", "O": "0.8299 0.5975 0.7237; 0.3299 0.9028 0.7237; 0.9906 0.2324 0.6697; 0.4906 0.2678 0.6697; 0.4880 0.7453 0.6552; 0.9881 0.7549 0.6552; 0.6141 0.1276 0.5940; 0.1141 0.3725 0.5940; 0.1148 0.8722 0.5690; 0.6148 0.6279 0.5690; 0.4949 0.2651 0.5067; 0.9949 0.2351 0.5067; 0.9949 0.7351 0.4933; 0.4949 0.7651 0.4933; 0.6149 0.1280 0.4310; 0.1149 0.3723 0.4310; 0.1142 0.8726 0.4060; 0.6143 0.6277 0.4060; 0.9883 0.2550 0.3448; 0.4883 0.2455 0.3448; 0.4908 0.7679 0.3303; 0.9908 0.7325 0.3303; 0.3301 0.4029 0.2763; 0.8301 0.0976 0.2763", "Zr": "0.2317 0.5320 0.6997; 0.7317 0.9681 0.6997; 0.7415 0.4682 0.6251; 0.2415 0.0320 0.6251; 0.2444 0.5320 0.5379; 0.7444 0.9682 0.5379; 0.2445 0.0320 0.4621; 0.7445 0.4683 0.4621; 0.2417 0.5321 0.3749; 0.7417 0.9683 0.3749; 0.7319 0.4683 0.3003; 0.2319 0.0322 0.3003"}}, "notes_on_the_results": {"doubts": ["The bare film that its change counts from is only metastable, 0.37 J/m² over one that has left the phase, in r²SCAN+rVV10."]}, "run_times": ["a crystal's r²SCAN+rVV10 relaxation in VASP, with steps from PET-MAD, 2 runs (12 atoms): 274 to 1,361 s each on 16 vCPUs (AMD EPYC).", "a search of the faces with the learned potential PET-MAD, 5 runs (36 to 44 atoms): 125 to 364 s each on 16 vCPUs (AMD EPYC).", "a film's r²SCAN+rVV10 relaxation in VASP, with steps from PET-MAD, 7 runs (36 to 44 atoms): 322 to 1,279 s each on 16 vCPUs (AMD EPYC, Intel Xeon).", "relaxations with the learned potential PET-MAD, 8 runs (36 to 44 atoms): 21 to 85 s each on 8 vCPUs (AMD EPYC, Intel Xeon).", "a film's single points in VASP, in r²SCAN+rVV10, r²SCAN, PBEsol and the LDA, with Bader's charges by critic2, 2 runs (36 to 44 atoms): 562 to 790 s each on 16 vCPUs (AMD EPYC).", "a film's one-shot HSE06 single point in VASP, after one in r²SCAN+rVV10, 2 runs (36 to 44 atoms): 342 to 895 s each on 16 vCPUs (AMD EPYC, Intel Xeon).", "a film's HSE06 single point in VASP, after one in r²SCAN+rVV10, 2 runs (36 to 44 atoms): 1,712 to 3,041 s each on 32 vCPUs (AMD EPYC).", "a crystal's single points in VASP, in r²SCAN+rVV10, r²SCAN, PBEsol and the LDA, with Bader's charges by critic2 (12 atoms): 230 s on 8 vCPUs (AMD EPYC).", "a crystal's one-shot HSE06 single point in VASP, after one in r²SCAN+rVV10, 3 runs (12 atoms): 86 to 197 s each on 8 vCPUs (AMD EPYC).", "a crystal's HSE06 single point in VASP, after one in r²SCAN+rVV10 (12 atoms): 710 s on 16 vCPUs (Intel Xeon).", "a crystal's single points in VASP, in r²SCAN+rVV10, r²SCAN, PBEsol and the LDA, with Bader's charges by critic2, 2 runs (12 atoms): 179 to 240 s each on 16 vCPUs (AMD EPYC).", "a crystal's HSE06 single point in VASP, after one in r²SCAN+rVV10, 2 runs (12 atoms): 1,148 to 1,197 s each on 32 vCPUs (AMD EPYC).", "a molecule's r²SCAN+rVV10 relaxation in VASP, and its single points in the other functionals (2 atoms): 239 s on 16 vCPUs (AMD EPYC)."]}